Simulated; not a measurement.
{"formula": "Pb", "space_group": "Fm-3m", "property": "relaxed structure and ground state", "method": {"name": "r²SCANh", "program": "dft", "in_general": "The crystal is relaxed with density functional theory in a plane-wave PAW code, using r²SCANh, a hybrid of r²SCAN with a tenth of exact exchange, with spin. DFT starts from a learned potential's guess (PET-MAD or PET-OMat) where that lies near the starting structure, and from the starting structure too where the guess goes far. A few collinear magnetic orders are tried wherever a moment survives, and the relaxation keeps the starting symmetry unless such an order lowers it. All this is at 0 K, for perfectly ordered crystals, without zero-point energy, spin–orbit coupling, a Hubbard U or long-range dispersion forces. Here r²SCAN relaxes each crystal first and searches its magnetic orders. r²SCANh then relaxes it again on a coarser k-mesh, and its energy is corrected to the usual mesh by the change that r²SCAN shows between the two. That leaves an error of about 2 meV per atom in an insulator, and up to 20 in a metal. Where both functionals give a crystal no moments and a gap of over 0.15 eV, and r²SCAN shows that the coarser mesh displaces its structure, that is corrected in the same way."}, "notes": ["r²SCANh began from r²SCAN's result, and ran on a coarser k-mesh. Its energy is corrected to the usual mesh by the change that r²SCAN shows between the two, which in a metal leaves it uncertain by 5 to 20 meV per atom."], "structure": {"cell": {"a": 4.978}, "sites": [["Pb", "4a", 0, 0, 0]], "relaxed_in": "r²SCANh", "starting_structure": "a measured one from the Crystallography Open Database", "before_relaxation": {"space_group": "Fm-3m", "cell": {"a": 4.95}, "sites": [["Pb", "4a", 0, 0, 0]]}}, "values": {"volume_Å3_per_atom": 30.84, "density_g_per_cm3": 11.16, "formation_energy_eV_per_atom": 0.0, "band_gap_eV": 0.0, "magnetic_order": "none"}, "measured": ["Measured at an unlisted temperature: a = 4.950 Å (Bouad et al., Journal of Solid State Chemistry 173, 189, 2003; COD 1531228). The relaxed volume is 1.7% larger."], "notes_on_the_results": {"notes": ["Relaxed Pb: space group Fm-3m, 1 atom in the primitive cell, 30.84 Å³ per atom, 11.16 g/cm³", "Neighbours: Pb has 12 Pb at 3.52 Å [cuboctahedron].", "Formation energy: 0.000 eV per atom, from fcc Pb (space group Fm-3m).", "Magnetism: no moments.", "r²SCAN had relaxed the crystal to 31.18 Å³ per atom.", "Band gap (r²SCANh): none, so it is a metal."]}, "run_times": {"this_calculation": ["r²SCAN single point, 3 runs (1 atom): from 2 s (11×11×11 k-mesh) to 7 s (7×7×7 k-mesh, spin-polarised) on 4 vCPUs, summing to 14 s.", "r²SCAN relaxation, 2 runs (1 atom, 4 steps): 7 s (14×14×14 k-mesh) and 14 s (19×19×19 k-mesh) on 4 vCPUs (Intel Xeon).", "r²SCANh relaxation (1 atom, 11×11×11 k-mesh, 4 steps): 86 s on 16 vCPUs (Intel Xeon).", "Together these used 25 vCPU-minutes."]}}